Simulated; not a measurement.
{"formula": "GaAm2SbO7", "space_group": "Imma", "property": "refractive index and optical absorption", "method": {"name": "r²SCAN by independent particles, moved to HSE06's gap, without excitons, local fields, phonons or spin–orbit coupling", "program": "dft", "known_error": "We have no test on magnets, and in our tests on 54 other crystals with direct gaps over 1.2 eV, it missed the refractive index measured below the gap by 3% on average."}, "notes": ["Spin–orbit coupling, which is left out, splits a partly filled f shell, and may change the gap and this spectrum markedly.", "The onsets share the error of HSE06's gap. We have no test on such magnets, and in our tests on four magnetic dioxides of actinides HSE06 missed the measured gap by 0.3 eV on average.", "Coordinates of k are in the reciprocal axes of the conventional cell.", "The remaining notes are on the crystal's structure and ground state.", "Nearly all the compounds of Am from which the hull is built are copies of like elements' compounds, so a missing competing phase is likelier than usual.", "A partly filled 5f shell has several states in r²SCAN, and a calculation can end in one that is up to 0.1 eV per atom above the lowest, with another gap and another ranking of the magnetic orders. In our tests against measurement, r²SCAN bound trivalent americium too weakly, by about 0.8 eV for each Am atom, and tetravalent by 0.4. So it can make americium divalent where it really isn't.", "The ground state's moments on americium are the spins alone, without the orbital moments that spin–orbit coupling brings. In trivalent americium, the usual kind, the orbital moment cancels the spin, so americium may really have no moment.", "r²SCAN puts the filled 5f levels of americium too high and the empty ones too low, so the real gap may be much wider than r²SCAN's, as it was by 1.5 to 2 eV in our tests of three dioxides.", "The ground state's two gaps alone don't show whether spin–orbit coupling has inverted the bands.", "r²SCAN can choose the wrong magnetic order, or give one to a crystal that really has none."], "caution": "Some of these results are doubtful; see the notes after them.", "structure": {"cell": {"a": 7.273, "b": 7.407, "c": 10.357}, "sites": [["Ga", "4c", 0.25, 0.25, 0.25], ["Am", "4a", 0, 0, 0], ["Am", "4d", 0.25, 0.25, 0.75], ["Sb", "4b", 0, 0, 0.5], ["O", "4e", 0, 0.25, 0.169], ["O", "4e", 0, 0.25, 0.5765], ["O", "4e", 0, 0.25, 0.8739], ["O", "16j", 0.201, 0.0435, 0.3751]], "relaxed_in": "r²SCAN", "starting_structure": "a guess, made by putting other elements into another crystal's structure, with its cell estimated from like compounds, by learned potentials and a fit to DFT's volumes"}, "values": {"refractive_index_at_long_wavelengths": 2.17, "electronic_permittivity": 4.72, "refractive_index_at_589_nm": 2.39, "refractive_index_at_589_nm_by_polarisation": {"along a": 2.44, "along b": 2.34, "along c": 2.38}, "birefringence_at_long_wavelengths": 0.061, "birefringence_at_589_nm": 0.106, "abbe_number": null, "onset_of_direct_absorption_at_1_per_μm_eV": 2.25, "onset_above_band_gap_eV": 0.04, "onset_of_direct_absorption_at_10_per_μm_eV": 2.56, "direct_absorption_at_589_nm_per_μm": 0, "efficiency_of_an_ideal_solar_cell_0.5_μm_thick_by_direct_absorption_percent": 17.0}, "ground_state": {"method": "r²SCAN", "program": "dft", "energy_above_hull_meV_per_atom": 0, "magnetic_order": "ferromagnetic"}, "notes_on_the_results": {"notes": ["Every transition is moved up by 1.91 eV, which makes the least direct gap 2.21 eV, as in HSE06. That is also its band gap.", "The transition across r²SCAN's least direct gap, at the zone-boundary point k = (0.5, 0, 0.5), is forbidden or nearly so: its Kane energy 2|p|²/m is under 0.01 eV. No transition at that point up to 3.0 eV higher has a mean Kane energy of 1 eV.", "Some polarisation reaches 1 per μm at 2.21 eV, and at 2.32 eV all of them do, a spread of 0.11 eV. By axis, it is first reached at 2.29 eV along a, 2.21 eV along b and 2.32 eV along c. In between, the strongest absorption falls back to 2.0 per μm, at 2.31 eV.", "Up to 9 eV, the mean ε₂, smoothed by 0.1 eV, has peaks of 3.7 at 2.8 eV, 2.1 at 3.2 eV, 2.6 at 5.8 eV and 2.5 at 6.7 eV.", "The mean index rises by 0.5116 from 656 to 486 nm, for an Abbe number of 2.7, which doesn't count, since the crystal absorbs at or near those wavelengths.", "Sunlight (AM1.5G) offers 10.4 mA/cm² above the band gap of 2.21 eV, of which a film 500 nm thick on a mirror, with no reflection at its front, absorbs 9.7. With only the radiative loss of a perfect absorber with that gap, a film's efficiency would be 17.0%. That is as uncertain as the absorption near the edge.", "The shift exceeds the gap that it corrects, so the strength of the absorption near the edge is uncertain. Where that absorption is strong, the index is uncertain too, even at long wavelengths. In a magnet one shift for all transitions is crude, and those within an ion's own shell, which colour many such crystals, are missing. With Am, spin–orbit coupling could lower the edge by anything from almost nothing to about 1.2 eV, and no value from this spectrum is corrected for that. If p, d or f levels of Am and Sb form a band edge, spin–orbit coupling mixes them, which can brighten a weak or forbidden transition, though not one that parity forbids, and can shrink the spread between polarisations. r²SCAN misplaces the f levels of Am, so the transitions from or to them are unreliable."]}, "run_times": {"this_property": ["HSE06 single point with band energies, 2 runs (22 atoms, 3×3×3 k-mesh, bands at 6 k-points, spin-polarised): 8.4 to 9.0 min each on 16 vCPUs (Intel Xeon).", "PBEsol+U single point, 2 runs (22 atoms, 2×2×2 k-mesh, spin-polarised): 22 to 34 s each on 4 vCPUs (Intel Xeon).", "PBEsol+U search for the lowest filling of the orbitals (22 atoms, 2×2×2 k-mesh, spin-polarised, light settings): 29 s on 4 vCPUs (Intel Xeon).", "r²SCAN single point with independent-particle optics, 2 runs (22 atoms, 192 k-points, spin-polarised): 98 s (1 k-point for the optics, 74 empty bands) and 20 min (110 empty bands, k·p interpolation between the k-points) on 16 vCPUs (Intel Xeon).", "Together these used 10 vCPU-hours."]}}